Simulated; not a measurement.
{"formula": "Y13Co2", "space_group": "P-1", "property": "altermagnetism and spin splitting", "method": {"name": "r²SCAN", "program": "dft", "known_error": "Its classing of a given order agreed with a second analysis for all 137 antiferromagnets in our tests, so it is as sure as the calculated order and structure."}, "notes": ["These values belong to the calculated collinear order, which may well not be the real one, and another order would have others.", "The remaining notes are on the crystal's structure and ground state.", "r²SCAN puts the magnetic metals Cr, Fe and Co too low in energy beside many of their compounds, so one that has been made can seem unstable, most of all where that element is among its competing phases.", "r²SCAN can give a metal moments that are too large, or that the real one lacks, and can choose the wrong order."], "structure": {"cell": {"a": 6.374, "b": 8.176, "c": 9.793, "alpha": 65.13, "beta": 84.56, "gamma": 82.48}, "sites": [["Y", "1a", 0, 0, 0], ["Y", "2i", 0.0647, 0.8426, 0.6891], ["Y", "2i", 0.1629, 0.6832, 0.3878], ["Y", "2i", 0.2272, 0.5428, 0.071], ["Y", "2i", 0.3107, 0.387, 0.7742], ["Y", "2i", 0.3974, 0.2299, 0.4536], ["Y", "2i", 0.4577, 0.0801, 0.1526], ["Co", "2i", 0.1951, 0.119, 0.721]], "relaxed_in": "r²SCAN", "starting_structure": "a calculated one from the Alexandria database"}, "values": {"is_altermagnet": false, "largest_spin_moment_within_a_sphere_μB": 0.22}, "ground_state": {"method": "r²SCAN", "program": "dft", "energy_above_hull_meV_per_atom": 57, "magnetic_order": "antiferromagnetic"}, "notes_on_the_results": {"notes": ["In the calculated order, spins are parallel out to 3.60 Å, and opposed in half of the Y4–Y7 pairs at 3.66 Å and in none of the Y7–Y7 pairs at 3.71 Å. An element's sites are numbered as they come in the structure. The real crystal's pattern can be another.", "It isn't an altermagnet, since a translation takes one spin's atoms to the other's, which makes the two spins' bands the same at every k-point. None of the orders that were searched is one."]}}